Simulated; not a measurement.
{"formula": "Ba2CuF7", "space_group": "C2/c", "property": "elastic stiffness", "method": {"name": "r²SCAN, from the stresses under strains of about 1% with the atoms relaxed, at 0 K", "program": "dft", "known_error": "In our tests of r²SCAN on semiconductors and insulators without moments, the bulk modulus was typically 6% from the measured one (167 crystals), and the shear modulus 4%, mostly too high (57)."}, "notes": ["The constants are the independent ones, in Voigt's notation, with x along a and y in the plane of a and b.", "The first three moduli are a polycrystal's, as Hill's means of Reuss's and Voigt's bounds, and they give the sound speeds and the Debye temperature. The hydrostatic bulk modulus is a single crystal's, in the limit of zero pressure. The minimum conductivity is Cahill's estimate of what vibrations alone would carry in the same solid fully disordered, at high temperature, and isn't the crystal's.", "An elastically stable crystal can still have unstable vibrations.", "The remaining notes are on the crystal's structure and ground state.", "In our tests on oxides and fluorides of Cu or Ag that is beyond divalent, the gap in r²SCAN was typically 45 to 65% narrower than HSE06's, which may itself be too wide."], "structure": {"cell": {"a": 12.308, "b": 8.178, "c": 8.421, "beta": 131.87}, "sites": [["Ba", "8f", 0.1698, 0.0886, 0.0845], ["Cu", "4e", 0, 0.3724, 0.25], ["F", "4e", 0, 0.1081, 0.25], ["F", "8f", 0.0814, 0.3783, 0.14], ["F", "8f", 0.1308, 0.1762, 0.7474], ["F", "8f", 0.1779, 0.3977, 0.4998]], "relaxed_in": "r²SCAN", "starting_structure": "a calculated one from the Alexandria database"}, "values": {"bulk_modulus_GPa": 49.5, "shear_modulus_GPa": 20.8, "young_modulus_GPa": 54.7, "poisson_ratio": 0.32, "elastically_stable": true, "elastic_constants_GPa": {"C11": 69.1, "C12": 37.5, "C13": 22.5, "C22": 60.9, "C23": 42.0, "C33": 127, "C44": 19.6, "C55": 16.2, "C66": 29.0, "C15": 8.5, "C25": -0.6, "C35": -7.6, "C46": 0.3}, "density_g_per_cm3": 4.96, "hydrostatic_bulk_modulus_GPa": 47.8, "bulk_modulus_bounds_GPa": [47.8, 51.2], "shear_modulus_bounds_GPa": [18.3, 23.3], "universal_anisotropy_index": 1.4, "bulk_over_shear_modulus": 2.38, "young_moduli_along_x_y_z_GPa": [41.1, 32.6, 94.6], "linear_compressibilities_along_x_y_z_per_TPa": [9.16, 8.5, 3.27], "longitudinal_sound_speed_km_per_s": 3.95, "transverse_sound_speed_km_per_s": 2.05, "mean_sound_speed_km_per_s": 2.29, "debye_temperature_K": 272, "minimum_lattice_thermal_conductivity_W_per_m_K": 0.71}, "ground_state": {"method": "r²SCAN", "program": "dft", "energy_above_hull_meV_per_atom": 121, "magnetic_order": "none"}, "run_times": {"this_property": ["r²SCAN relaxation in a fixed cell for the elastic constants, 9 runs (20 atoms, 4×4×4 k-mesh): from 10 s (1 step) to 34 s (7 steps) on 16 vCPUs (AMD EPYC), summing to 3.6 min."]}}